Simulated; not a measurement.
{"formula": "Zr3CoRh2", "space_group": "Cmmm", "property": "electric field gradients and quadrupole couplings", "method": {"name": "r²SCAN", "program": "dft", "known_error": "In our tests on 74 crystals, none a known magnet or with a U, 83 quadrupole couplings lay typically 10% from the measured ones, but small ones can be far off, and in four salts with nearly degenerate d orbitals Fe's Mössbauer splittings were mostly 1.6 to 3 times too large."}, "notes": ["The gradients are for atoms at rest. Vzz is the tensor's principal value of largest size. A coupling is the size of eQVzz/h, for the isotope's tabulated quadrupole moment Q (Stone, IAEA, INDC(NDS)-0833, 2021). A site's number counts its element's sites in the structure's order.", "The gradients are those of the magnetic state, whose order, uneven filling of the orbitals or slight distortion can give a site a gradient or an asymmetry that the structure's symmetry forbids. Where it makes a site's atoms differ, the largest is given. An NQR line leaves out the hyperfine field of that order, which would split it.", "The remaining notes are on the crystal's structure and ground state.", "r²SCAN puts the magnetic metals Cr, Fe and Co too low in energy beside many of their compounds, so one that has been made can seem unstable, most of all where that element is among its competing phases.", "r²SCAN can give a metal moments that are too large, or that the real one lacks, and can choose the wrong order."], "caution": "Some of these results are doubtful; see the notes after them.", "structure": {"cell": {"a": 4.585, "b": 13.793, "c": 6.576}, "sites": [["Zr", "4k", 0, 0, 0.2478], ["Zr", "8n", 0, 0.3315, 0.2451], ["Co", "4i", 0, 0.1678, 0], ["Rh", "2b", 0.5, 0, 0], ["Rh", "2c", 0.5, 0, 0.5], ["Rh", "4j", 0, 0.1652, 0.5]], "relaxed_in": "r²SCAN", "starting_structure": "a calculated one from the Alexandria database"}, "values": {"sites": {"Zr1": {"Vzz_1e21_V_per_m2": -0.94, "asymmetry": 0.83, "isotope": "91Zr", "quadrupole_coupling_size_MHz": 4.02, "highest_NQR_line_MHz": 1.09}, "Zr2": {"Vzz_1e21_V_per_m2": -0.92, "asymmetry": 0.24, "isotope": "91Zr", "quadrupole_coupling_size_MHz": 3.94, "highest_NQR_line_MHz": 1.17}, "Co": {"Vzz_1e21_V_per_m2": -0.72, "asymmetry": 0.82, "Vzz_axis": "along a", "isotope": "59Co", "quadrupole_coupling_size_MHz": 7.36, "highest_NQR_line_MHz": 1.46}, "Rh1": {"Vzz_1e21_V_per_m2": 4.84, "asymmetry": 0.12}, "Rh2": {"Vzz_1e21_V_per_m2": null}, "Rh3": {"Vzz_1e21_V_per_m2": -5.03, "asymmetry": 0.13}}}, "ground_state": {"method": "r²SCAN", "program": "dft", "energy_above_hull_meV_per_atom": 42, "magnetic_order": "antiferromagnetic"}, "notes_on_the_results": {"notes": ["In 10²¹ V/m², Vzz comes out as −1.1 (asymmetry 0.87) at Rh2. That isn't given as a value, since it changes much with the k-points.", "At Co, a coarser mesh of k-points changes the gradient by 9%.", "By Löwdin's projections, Co's d orbitals hold 7.74 electrons, and dxy + dx²−y² − (dxz + dyz)/2 − dz² is 0.00, with z along the axis of Vzz. These counts move charge from anions to cations, so they compare only between sites with like neighbours, and to about 0.03 electron. A positive imbalance makes Vzz more positive, but uneven p orbitals, which aren't counted, often outweigh it.", "At Zr1, Zr2, Rh1 and Rh3, a coarser mesh of k-points may change the gradient by up to a quarter, or by 0.04 × 10²¹ V/m² where it is small.", "Where the asymmetry is near 1, Vzz's sign and axis say little."]}, "run_times": {"this_property": ["r²SCAN single point with electric field gradients, 2 runs (24 atoms, spin-polarised): 85 s (216 k-points) and 2.8 min (576 k-points) on 16 vCPUs (Intel Xeon).", "r²SCAN single point (24 atoms, 216 k-points, spin-polarised): 2.2 min on 16 vCPUs (Intel Xeon).", "Together these used 1.7 vCPU-hours."]}}